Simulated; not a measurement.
{"formula": "KPuIrO6", "space_group": "Imma", "property": "electric field gradients and quadrupole couplings", "method": {"name": "r²SCAN+U (U = 1 eV on Pu)", "program": "dft", "known_error": "These runs use the DFT code's usual PAW data, as the ground state did."}, "notes": ["The gradients are for atoms at rest. Vzz is the tensor's principal value of largest size. A coupling is the size of eQVzz/h, for the isotope's tabulated quadrupole moment Q (Stone, IAEA, INDC(NDS)-0833, 2021). A site's number counts its element's sites in the structure's order.", "Spin–orbit coupling is left out, which can move the gradients at and beside Pu and Ir. In our tests it moved some heavy elements' by next to nothing, and Bi's in Bi₂Se₃ by over half.", "The gradients are those of the magnetic state, whose order, uneven filling of the orbitals or slight distortion can give a site a gradient or an asymmetry that the structure's symmetry forbids. Where it makes a site's atoms differ, the largest is given. An NQR line leaves out the hyperfine field of that order, which would split it.", "The gradient at Ir depends on how its open d shell is filled, which spin–orbit coupling, left out here, can change. In our tests on four salts of Fe with nearly degenerate d orbitals, the splittings were mostly 1.6 to 3 times too large.", "The remaining notes are on the crystal's structure and ground state.", "The magnetic orders were compared without spin–orbit coupling, which is strong on Ir, and can change which is lowest.", "r²SCAN+U can choose the wrong magnetic order, or give one to a crystal that really has none."], "caution": "Some of these results are doubtful; see the notes after them.", "structure": {"cell": {"a": 7.194, "b": 7.816, "c": 10.484}, "sites": [["K", "4e", 0, 0.25, 0.5768], ["Pu", "4a", 0, 0, 0], ["Ir", "4c", 0.25, 0.25, 0.25], ["O", "4e", 0, 0.25, 0.3039], ["O", "4e", 0, 0.25, 0.9269], ["O", "16j", 0.2082, 0.0733, 0.1229]], "relaxed_in": "r²SCAN+U (U = 1 eV on Pu)", "starting_structure": "a calculated one from the Alexandria database"}, "values": {"sites": {"K": {"Vzz_1e21_V_per_m2": 0.58, "asymmetry": 0.94, "isotope": "39K", "quadrupole_coupling_size_MHz": 0.845, "highest_NQR_line_MHz": 0.481}, "Pu": {"Vzz_1e21_V_per_m2": null}, "Ir": {"Vzz_1e21_V_per_m2": -10.1, "asymmetry": 0.12, "Vzz_axis": "at 56° to its shortest bond (to O)", "isotope": "191Ir", "quadrupole_coupling_size_MHz": 199, "highest_NQR_line_MHz": 99.6}, "O1": {"Vzz_1e21_V_per_m2": 8.27, "asymmetry": 0.61, "isotope": "17O", "quadrupole_coupling_size_MHz": 5.12, "highest_NQR_line_MHz": 1.44}, "O2": {"Vzz_1e21_V_per_m2": 3.28, "asymmetry": 0.63, "isotope": "17O", "quadrupole_coupling_size_MHz": 2.03, "highest_NQR_line_MHz": 0.571}, "O3": {"Vzz_1e21_V_per_m2": 7.61, "asymmetry": 0.36, "isotope": "17O", "quadrupole_coupling_size_MHz": 4.71, "highest_NQR_line_MHz": 1.38}}}, "ground_state": {"method": "r²SCAN+U", "program": "dft", "energy_above_hull_meV_per_atom": 129, "magnetic_order": "ferrimagnetic"}, "notes_on_the_results": {"notes": ["In 10²¹ V/m², Vzz comes out as +22.0 (asymmetry 0.11) at Pu. That isn't given as a value, since the f shell may be partly filled, and this calculation can't be relied on for which of its orbitals are filled.", "Among the atoms of Ir, Vzz lies along 2 different directions.", "By Löwdin's projections in the DFT code, Ir's d orbitals hold 6.70 electrons, and dxy + dx²−y² − (dxz + dyz)/2 − dz² is −0.15, with z along the axis of Vzz. These counts move charge from anions to cations, so they compare only between sites with like neighbours, and to about 0.03 electron. A positive imbalance makes Vzz more positive, but uneven p orbitals, which aren't counted, often outweigh it.", "The gradient at Ir is less sure than the known error says.", "At K, O1, O2 and O3, a coarser mesh of k-points may change the gradient by up to a quarter, or by 0.04 × 10²¹ V/m² where it is small.", "Where the asymmetry is near 1, Vzz's sign and axis say little.", "The remaining notes are on the crystal's structure and ground state.", "The ground state's moments on plutonium are the spins alone, without the orbital moments that spin–orbit coupling brings. The real moments on plutonium, and their order, may be quite different, or they may vanish.", "The electrons with a U may settle in several states, and this is the lowest that a search found in this cell.", "The crystal comes out as a metal with its U, which suits insulators: a U favours moments, and an order of charges or orbitals that would open a gap can be missed.", "We don't give the band gap with spin–orbit coupling, which is in doubt."]}, "run_times": {"this_property": ["r²SCAN+U single point with electric field gradients (18 atoms, 640 k-points, spin-polarised): 84 s on 16 vCPUs (Intel Xeon).", "r²SCAN+U single point with electric field gradients on a coarser k-mesh as a check (18 atoms, 7×7×7 k-mesh, spin-polarised): 3.8 min on 4 vCPUs (Intel Xeon).", "r²SCAN+U single point (18 atoms, 7×7×7 k-mesh, spin-polarised): 2.9 min on 16 vCPUs (Intel Xeon).", "Together these used 84 vCPU-minutes."]}}